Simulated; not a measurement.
{"material": "A free film of polar orthorhombic (Pca2₁) Hf0.5Zr0.5O2 with (100) faces, 6 layers of cations thick, in a 1×2 cell, at its crystal's own lattice, bare, doped with 1 × (1 Ba for Hf and 1 O vacancy) in the cell", "series": ["A free film of polar orthorhombic (Pca2₁) Hf0.5Zr0.5O2 with (100) faces, 6 layers of cations thick, in a 1×2 cell, at its crystal's own lattice, bare, doped with 1 × (a dopant's neutral group) in the cell. What changes is the dopant.", "A free film of Hf0.5Zr0.5O2, 6 layers of cations thick, with 4 in each, at its crystal's own lattice, doped with 1 × (1 Ba for Hf and 1 O vacancy) in the cell. What changes is the phase and its face.", "A free film of a compound in the phase polar orthorhombic (Pca2₁) with (100) faces, 6 layers of cations thick, in a 1×2 cell, at its crystal's own lattice, bare, doped with 1 × (1 Ba for the host's cation and 1 O vacancy) in the cell. What changes is the compound."], "method": "Plane-wave PAW DFT in VASP 6.6.1, with static nuclei and a 600 eV cutoff, on a neutral periodic film of Zr12Hf11BaO47 with 14 Å of vacuum and a dipole correction. It was cut from the crystal's r²SCAN+rVV10 structure (indexed on a cell of 5.248, 5.039 and 5.061 Å at 90.0°, 90.2° and 90.0°), with a face of 5.039 × 10.123 Å at 90.0°. Hf and Zr fill alternate planes, which cross the film. Energies are on a 2×1 k-mesh that is shifted off Γ. Levels are on a 2×1 one with Γ, which can miss a band's edge, and so are HSE06's energies, as differences from r²SCAN+rVV10's. One-shot HSE06 is HSE06's energy and levels on r²SCAN+rVV10's orbitals, without self-consistency. There is no vibrational energy, substrate or electrode. The cell has 24 cation sites, 4 in each layer, so the dopants aren't dilute. At each depth the learned potential PET-MAD, with an electrostatic term of ours, searched their sites and surroundings, from the undoped film's r²SCAN+rVV10 structure. The dopants stay in the named layers of cations, or for an anion beside them, and anything that only balances their charge may lie about a layer further. The middle is only 2 layers under a face's, so it isn't the bulk. It is both central layers, which dopants may share, so the sign of the vacuum's step there can depend on which the search took. A dopant may also take a Zr's place, and that Zr then takes a nearby Hf's in its layer. r²SCAN+rVV10 relaxed the lowest few, with every atom free and steps from PET-MAD, and the other functionals' values are single points on the lowest that keeps the phase, or failing that the lowest. For the solution energy the undoped film takes up 1 cation of rock-salt BaO and gives off 1 cation of monoclinic HfO2. By our own mark, a doped film keeps its phase if the bonds of the half of its cations that lie furthest from the dopants are, as vectors, within 0.16 Å of the undoped film's on average.", "known_errors": ["r²SCAN+rVV10's segregation energies, against 4 estimated from annealed surfaces (Y in ZrO2 and Al2O3, Ca in MgO and Mg in Al2O3): 143% off on average (our mark is 50%), and 3 are too large in size; 4 of 4 have the right sign. This missed our marks. Their trends across dopants, and the solution energies, are unchecked.", "The crystals' ionisation energies in HSE06, one-shot or self-consistent, against 9 from photoemission on oxides and GaN: 7% off on average (our mark is 10%), and 3 are too large in size; the changes between them are 71% off (mark 50%), and 24 of 27 go the right way. This missed our marks.", "A search with twice the effort, from another seed, found a lower form, by over 0.05 eV a cell, in 3 of 35 of the dopants' depths that keep their phase. The largest gain was 1.05 eV a cell, or 70% of their mean solution energy.", "In PBEsol, Quantum ESPRESSO's energies for each area differ from VASP's by 1.1% on average, in 82 of our bare films.", "On average over the 306 of our bare Hf0.5Zr0.5O2 films that had both, one-shot HSE06 differs from self-consistent HSE06 by 0.2% in the energy for each area, +0.05 eV (+0.6%) in the ionisation energy and +0.13 eV (+2.4%) in the gap.", "A dopant's own empty level may be further off. One-shot gaps are wider than self-consistent ones by 10% in TiO2, 32% in CeO2, and within 5% of them in our other compounds that had both.", "A doped film often has several nearly tied forms, and which is lowest can change the vacuum's step by 1 eV, or as much as its whole size."], "doubts": ["Some of these results are doubtful; see the notes after them."], "thickness_at_the_crystal's_density_nm": 1.57, "segregation_energy_eV_per_Ba": {"about": "The film's energy with the dopants there, over that with them in its middle.", "in the top layer": {"r²SCAN+rVV10": -2.837, "r²SCAN": -2.742, "PBEsol": -2.573, "LDA": -2.781, "one-shot HSE06": -2.758, "methods_agree_on_the_sign": "yes"}, "in the second layer": {"r²SCAN+rVV10": -0.691, "r²SCAN": -0.675, "PBEsol": -0.779, "LDA": -0.922, "one-shot HSE06": -0.846, "methods_agree_on_the_sign": "yes"}}, "about_the_edges": "Against the vacuum beside each face. The film's own edges are its last filled and first empty levels, wherever in the film they lie.", "the_undoped_film's_own_edges_eV": {"r²SCAN+rVV10": {"top": {"ionisation_energy": 7.39, "electron_affinity": 3.5}, "bottom": {"ionisation_energy": 7.58, "electron_affinity": 3.69}, "gap": 3.89}, "one-shot HSE06": {"top": {"ionisation_energy": 8.16, "electron_affinity": 3.04}, "bottom": {"ionisation_energy": 8.35, "electron_affinity": 3.23}, "gap": 5.12}}, "about_the_sites": "Coordinations are Hoppe's effective ones, with their weighted bond lengths, and charges are Bader's. A vacancy's place is the undoped film's O site that is left over when the others are paired with the doped film's anions. Those often move so that two or more sites share the vacancy, and another of them, a few Å away, could then as well have been given.", "with_the_dopants": {"in the top layer": {"search": "PET-MAD relaxed 578 starts, of which 110 left the phase, and r²SCAN+rVV10 relaxed 4. Of PET-MAD's starts, 6 came from the forms that like dopants or hosts take. The others ended -0.03 (out of the phase), +0.00 and +0.00 eV from this one.", "r²SCAN+rVV10_change_in_the_bonds_far_from_them_A": 0.02, "that_change_in_each_layer_from_the_top_A": [0.69, 0.25, 0.06, 0.02, 0.01, 0.01], "solution_energy_eV_per_Ba": {"r²SCAN+rVV10": -1.288, "r²SCAN": -1.196, "PBEsol": -1.286, "LDA": -1.533, "one-shot HSE06": -1.191, "methods_agree_on_the_sign": "yes"}, "change_from_the_undoped_film_in_the_top's_vacuum_over_the_bottom's_eV": {"r²SCAN+rVV10": -1.85, "r²SCAN": -1.86, "PBEsol": -1.77, "LDA": -1.77}, "the_film's_own_edges_eV": {"r²SCAN+rVV10": {"top": {"ionisation_energy": 5.55, "electron_affinity": 2.08}, "bottom": {"ionisation_energy": 7.59, "electron_affinity": 4.12}, "gap": 3.47}, "one-shot HSE06": {"top": {"ionisation_energy": 6.32, "electron_affinity": 1.83}, "bottom": {"ionisation_energy": 8.36, "electron_affinity": 3.87}, "gap": 4.49}}, "r²SCAN+rVV10_sites": [{"what": "Ba", "depth_under_the_top_layer_A": -0.74, "coordination": 4.3, "bond_A": 2.622, "bader_charge_e": 1.61}, {"what": "O vacancy", "depth_under_the_top_layer_A": -1.0, "distances_to_those_before_A": [1.96]}]}, "in the second layer": {"search": "PET-MAD relaxed 757 starts, of which 114 left the phase, and r²SCAN+rVV10 relaxed 3. Of PET-MAD's starts, 12 came from the forms that like dopants or hosts take. The others ended +0.00 and +0.15 eV from this one.", "r²SCAN+rVV10_change_in_the_bonds_far_from_them_A": 0.03, "that_change_in_each_layer_from_the_top_A": [0.59, 0.55, 0.18, 0.04, 0.02, 0.01], "solution_energy_eV_per_Ba": {"r²SCAN+rVV10": 0.859, "r²SCAN": 0.871, "PBEsol": 0.509, "LDA": 0.326, "one-shot HSE06": 0.721, "methods_agree_on_the_sign": "yes"}, "change_from_the_undoped_film_in_the_top's_vacuum_over_the_bottom's_eV": {"r²SCAN+rVV10": -0.32, "r²SCAN": -0.32, "PBEsol": -0.33, "LDA": -0.33}, "the_film's_own_edges_eV": {"r²SCAN+rVV10": {"top": {"ionisation_energy": 7.07, "electron_affinity": 3.04}, "bottom": {"ionisation_energy": 7.58, "electron_affinity": 3.55}, "gap": 4.03}, "one-shot HSE06": {"top": {"ionisation_energy": 7.84, "electron_affinity": 2.63}, "bottom": {"ionisation_energy": 8.36, "electron_affinity": 3.14}, "gap": 5.21}}, "r²SCAN+rVV10_sites": [{"what": "Ba", "depth_under_the_top_layer_A": 2.31, "coordination": 7.5, "bond_A": 2.623, "bader_charge_e": 1.54}, {"what": "O vacancy", "depth_under_the_top_layer_A": 1.91, "distances_to_those_before_A": [1.46]}]}, "in the middle": {"search": "PET-MAD relaxed 581 starts, of which 351 left the phase, and r²SCAN+rVV10 relaxed 4. Of PET-MAD's starts, 9 came from the forms that like dopants or hosts take. The others ended +0.04 (out of the phase), +0.12 and +0.12 eV from this one.", "r²SCAN+rVV10_change_in_the_bonds_far_from_them_A": 0.06, "that_change_in_each_layer_from_the_top_A": [0.02, 0.04, 0.12, 0.45, 0.3, 0.15], "solution_energy_eV_per_Ba": {"r²SCAN+rVV10": 1.549, "r²SCAN": 1.546, "PBEsol": 1.287, "LDA": 1.248, "one-shot HSE06": 1.567, "methods_agree_on_the_sign": "yes"}, "change_from_the_undoped_film_in_the_top's_vacuum_over_the_bottom's_eV": {"r²SCAN+rVV10": 0.86, "r²SCAN": 0.86, "PBEsol": 0.78, "LDA": 0.78}, "the_film's_own_edges_eV": {"r²SCAN+rVV10": {"top": {"ionisation_energy": 7.64, "electron_affinity": 3.99}, "bottom": {"ionisation_energy": 6.97, "electron_affinity": 3.32}, "gap": 3.65}, "one-shot HSE06": {"top": {"ionisation_energy": 8.41, "electron_affinity": 3.54}, "bottom": {"ionisation_energy": 7.74, "electron_affinity": 2.87}, "gap": 4.87}}, "r²SCAN+rVV10_sites": [{"what": "Ba", "depth_under_the_top_layer_A": 8.15, "coordination": 6.9, "bond_A": 2.604, "bader_charge_e": 1.53}, {"what": "O vacancy", "depth_under_the_top_layer_A": 8.75, "distances_to_those_before_A": [1.6]}]}}, "r²SCAN+rVV10_structure_with_the_dopants_in_the_top_layer": {"cell_A": [[5.039, 0.0, 0.0], [0.0, 10.123, 0.0], [0.0, 0.0, 29.3]], "fractional_positions": {"O": "0.7666 0.7121 0.7604; 0.3996 0.9549 0.7596; 0.0599 0.2565 0.7576; 0.9051 0.0182 0.7035; 0.5170 0.2180 0.6957; 0.0139 0.4952 0.6894; 0.4458 0.7300 0.6804; 0.5285 0.4681 0.6773; 0.4324 0.9852 0.6710; 0.9351 0.7763 0.6644; 0.0052 0.2430 0.6634; 0.0366 0.0230 0.6088; 0.0597 0.5444 0.6067; 0.5261 0.2381 0.6013; 0.5458 0.7334 0.5929; 0.5292 0.4880 0.5867; 0.5208 0.9872 0.5851; 0.0572 0.2885 0.5732; 0.0670 0.7841 0.5677; 0.9359 0.0413 0.5202; 0.9377 0.5369 0.5188; 0.4623 0.2386 0.5083; 0.4636 0.7394 0.5039; 0.4656 0.4901 0.4958; 0.4629 0.9906 0.4957; 0.9322 0.2875 0.4812; 0.9319 0.7888 0.4794; 0.0524 0.0395 0.4298; 0.0570 0.5394 0.4293; 0.5260 0.2409 0.4180; 0.5313 0.7408 0.4157; 0.5281 0.4921 0.4044; 0.5258 0.9923 0.4041; 0.0562 0.2867 0.3912; 0.0597 0.7866 0.3900; 0.9486 0.0333 0.3386; 0.9489 0.5329 0.3384; 0.4765 0.2409 0.3294; 0.4763 0.7411 0.3281; 0.4735 0.4920 0.3098; 0.4740 0.9916 0.3095; 0.9547 0.2748 0.3012; 0.9544 0.7748 0.3004; 0.9939 0.0066 0.2456; 0.9936 0.5057 0.2454; 0.4891 0.2383 0.2405; 0.4890 0.7375 0.2396", "Ba": "0.2388 0.6275 0.7525", "Hf": "0.2389 0.0992 0.7248; 0.7336 0.6118 0.6428; 0.7174 0.0994 0.6400; 0.2551 0.1149 0.5534; 0.2705 0.6115 0.5485; 0.7290 0.1148 0.4616; 0.7314 0.6150 0.4601; 0.2586 0.1178 0.3707; 0.2621 0.6175 0.3698; 0.7362 0.1223 0.2783; 0.7354 0.6224 0.2778", "Zr": "0.6772 0.8566 0.7195; 0.8160 0.3404 0.7128; 0.2586 0.3840 0.6330; 0.2526 0.8480 0.6281; 0.7354 0.3630 0.5413; 0.7332 0.8640 0.5397; 0.2575 0.3652 0.4509; 0.2622 0.8654 0.4499; 0.7369 0.3675 0.3605; 0.7364 0.8670 0.3602; 0.2504 0.3672 0.2709; 0.2518 0.8669 0.2705"}}, "notes_on_the_results": {"doubts": ["With the host's own atoms put back, the film with the dopants in the second layer relaxes in PET-MAD to 0.60 eV over the undoped film, so its values probably include a lasting rearrangement of the host."]}, "run_times": ["a crystal's r²SCAN+rVV10 relaxation in VASP, with steps from PET-MAD, 2 runs (12 atoms): 281 to 473 s each on 16 vCPUs (AMD EPYC, Intel Xeon).", "a search of the faces with the learned potential PET-MAD, 4 runs (36 to 72 atoms): 195 to 496 s each on 16 vCPUs (AMD EPYC, Intel Xeon).", "a film's r²SCAN+rVV10 relaxation in VASP, with steps from PET-MAD, 16 runs (36 to 72 atoms): 619 to 2,181 s each on 16 vCPUs (AMD EPYC, Intel Xeon).", "a search of the dopants' sites with the learned potential PET-MAD, 12 runs (71 atoms): 328 to 1,346 s each on 32 vCPUs (AMD EPYC, Intel Xeon).", "a search of the dopants' sites with the learned potential PET-MAD, 6 runs (71 atoms): 36 to 182 s each on 8 vCPUs (AMD EPYC, Intel Xeon).", "a film's single points in VASP, in r²SCAN+rVV10, r²SCAN, PBEsol and the LDA, with Bader's charges by critic2, 4 runs (71 to 72 atoms): 1,575 to 1,988 s each on 16 vCPUs (AMD EPYC).", "a film's one-shot HSE06 single point in VASP, after one in r²SCAN+rVV10, 4 runs (71 to 72 atoms): 853 to 1,327 s each on 16 vCPUs (AMD EPYC, Intel Xeon).", "a crystal's single points in VASP, in r²SCAN+rVV10, r²SCAN, PBEsol and the LDA, with Bader's charges by critic2, 2 runs (2 to 24 atoms): 71 to 302 s each on 8 vCPUs (AMD EPYC).", "a crystal's one-shot HSE06 single point in VASP, after one in r²SCAN+rVV10 (24 atoms): 170 s on 16 vCPUs (AMD EPYC).", "a crystal's r²SCAN+rVV10 relaxation in VASP, with steps from PET-MAD (2 atoms): 98 s on 8 vCPUs (AMD EPYC).", "a crystal's one-shot HSE06 single point in VASP, after one in r²SCAN+rVV10, 2 runs (2 to 12 atoms): 39 to 135 s each on 8 vCPUs (AMD EPYC).", "a crystal's single points in VASP, in r²SCAN+rVV10, r²SCAN, PBEsol and the LDA, with Bader's charges by critic2 (12 atoms): 176 s on 16 vCPUs (AMD EPYC)."]}